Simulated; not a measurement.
{"film": "amorphous SrTiO₃", "guest": "Mo", "charge": "+4", "method": "Plane-wave PAW DFT in our DFT code, at Γ, in fixed periodic cells with one added atom of the guest. Many starts were proposed by a learned potential, and r²SCAN found every structure here, with a cutoff of 330 eV, coarse grids and a held total spin. Energies are single points at those structures, with a free spin and the program's search for lower electronic states, in r²SCAN, r²SCAN+rVV10 and PBEsol at 570 eV, and in HSE06 and DD-PBE0 at 510 eV. (The cutoffs are smooth, and the program's warnings quote their upper ends, 10% higher.) Another method may prefer another site, spin or path than r²SCAN's. DD-PBE0 is PBE0 with 1/ε∞ of exact exchange, here 0.26. A full shell with a wide gap was tested for a magnetic state only in r²SCAN. There is no spin–orbit coupling, and no thermal or zero-point term. A cell's highest filled and lowest empty Kohn–Sham levels are given where they lie at the guest, shifted for its images, which can put them outside the gap.", "cells": "The film is modelled by 6 periodic cells, with no surface, which were chosen from 8 for a low energy and a wide gap. First the learned potential PET-MAD-S 1.6 quenched them from the melt at a median rate of about 60 K/ps, with springs to keep hot anions from pairing. r²SCAN, in an earlier build of our DFT code, then aged each by keeping whichever of over 100 local disturbances lowered it, and r²SCAN+rVV10 relaxed it to zero stress. This record uses 2 of them.", "check_against_measurements": "This film and charge haven't been checked. In the method's main check, which it missed, singly charged ions' barriers in SiO₂ and As₂Se₃ were about a quarter too low. Six looser comparisons were from 56% too low to 31% too high, and four disputed or doubtful measurements were missed by factors of 2 to 9.", "known_errors": "Cells' barriers scatter by a median 21% of their mean. A missed chain leaves a barrier too high, and a missed site too low. Searched twice as hard from another seed, 11 barriers under 2.8 eV moved by a mean of 7% (37% at worst). Higher ones are usually too high: 11 moved by a mean of 12% (39% at worst), mostly downwards. The RPA, at r²SCAN's structures, differed from 113 full shells' barriers by a mean of 4%, and VASP's r²SCAN from 14 barriers by 1%. In cells four times as large, 9 barriers at charge +1 moved by a mean of 1.4%, and 3 other saddles weren't found again. Real films have rarer and deeper traps, and other defects, than a few small cells do.", "film_alone": {"atoms_in_a_cell": {"O": 63, "Sr": 21, "Ti": 21}, "density_g_per_cm3": 4.22, "r²SCAN_permittivity_at_Γ_as_a_median_of_three_cells": {"static": 15.32, "optical": 3.8}, "gap_at_Γ_eV": {"r²SCAN": 3.57, "r²SCAN+rVV10": 3.56, "PBEsol": 3.17, "HSE06": 4.8, "DD-PBE0": 5.67}}, "definitions": "A cell's barrier is the highest top on the lowest chain of hops found that takes the guest from its lowest site to a site at least 10 Å away, and counts from the lowest site. The search, in r²SCAN, pulled the guest from the low sites in many directions, ran elastic bands between some of them, converged the saddles that mattered, and relaxed to both sides of each. The other methods were run only at the first site and r²SCAN's one or two highest tops, so they can miss their own highest. It's that atom's own barrier, with no field and no other defect. The charge is the whole cell's, and the barrier has no correction for its images. The film's strain energy is that of its atoms as they stand, with the guest taken away, over the untouched film. Its lasting change compares the last site with the first, each emptied and relaxed. Two of the film's atoms count as bonded up to 0.33 Å over their covalent radii's sum, unless both are Si, Ge, B or P and they share two or more N, O or C neighbours. A bond is listed as broken or made only if their distance also changes by over 0.5 Å, and a metal's contacts with metals, Si or Ge aren't listed.", "this_charge's_mean_energy_over_the_stablest_at_mid-gap_eV": {"r²SCAN": 0.0, "HSE06": 0.0}, "mean_barrier_eV": {"r²SCAN": 5.53, "r²SCAN+rVV10": 5.54, "PBEsol": 4.83, "HSE06": 5.48, "DD-PBE0": 5.51}, "methods_spread_percent_of_r²SCAN's": 13, "methods_agree_on_the_cells'_order": true, "rates": {"about": "log₁₀ of the rate a second of such a move, from each method's mean barrier, with an assumed prefactor of 10¹³ a second, no field, and the film and the charge unchanged. An error of 0.2 eV is 1.5 powers of ten at 400 °C.", "100 °C": {"r²SCAN": -61.7, "r²SCAN+rVV10": -61.8, "PBEsol": -52.2, "HSE06": -61.0, "DD-PBE0": -61.4, "r²SCAN's_slowest_and_fastest_cells": [-81.9, -41.5]}, "400 °C": {"r²SCAN": -28.4, "r²SCAN+rVV10": -28.5, "PBEsol": -23.2, "HSE06": -28.0, "DD-PBE0": -28.3, "r²SCAN's_slowest_and_fastest_cells": [-39.6, -17.2]}}, "by_cell": {"cell 1": {"search": "4 paths that a learned potential proposed, 334 pulls and 15 bands met 369 sites and 21 converged saddles, in 28,318 force calls, of which the last 10,515 gained little or nothing.", "barrier_eV": {"r²SCAN": 7.02, "r²SCAN+rVV10": 7.03, "PBEsol": 6.06, "HSE06": 7.01, "DD-PBE0": 7.04}, "r²SCAN": {"lowest_site": {"film's_bonds_changed": {"broken": {"Sr–O": 45, "Ti–O": 14}, "made": {"Sr–O": 40, "Ti–O": 15}}, "neighbours_Å": "O 1.85, O 1.97, O 2.01, O 2.08, O 2.15, O 2.19", "guest's_Bader_charge_e": 2.3, "cell's_moment_μB": 2.0, "guest's_Hirshfeld_moment_μB": 1.33, "highest_filled_level": {"over_the_film's_valence_edge_eV": 1.61, "share_on_the_guest": 0.51}, "lowest_empty_level": {"over_the_film's_valence_edge_eV": 2.48, "share_on_the_guest": 0.4}, "film's_strain_energy_eV": 9.75, "atoms_within_3.6_Å_of_the_guest_xyz": "O 0.16 1.75 0.57; O -1.26 0.20 -1.49; O 1.47 -0.61 1.22; O -1.39 -0.53 1.46; O 1.48 0.11 -1.56; O 0.02 -2.15 -0.42; Ti 1.52 -1.86 -1.39; Ti -1.07 0.25 3.16; Sr -2.43 -2.06 -1.19; Sr -1.07 3.06 -1.03; Sr 2.04 1.56 2.25; Ti 0.77 0.43 -3.43"}, "highest_top": {"distance_from_the_lowest_site_Å": 6.3, "film's_bonds_changed_since_then": {"broken": {"Sr–O": 15, "Ti–O": 5}, "made": {"Sr–O": 19, "Ti–O": 8}}, "neighbours_Å": "O 1.80, O 1.96, O 1.97, O 2.06, O 2.06, O 2.67", "guest's_Bader_charge_e": 2.17, "cell's_moment_μB": 2.0, "guest's_Hirshfeld_moment_μB": 1.14, "highest_filled_level": {"over_the_film's_valence_edge_eV": 1.2, "share_on_the_guest": 0.44}, "lowest_empty_level": {"over_the_film's_valence_edge_eV": 1.98, "share_on_the_guest": 0.53}, "film's_strain_energy_eV": 14.92, "atoms_within_3.6_Å_of_the_guest_xyz": "O 1.48 1.02 0.06; O 0.72 -1.52 -1.01; O 0.61 -0.75 1.72; O -0.80 1.29 1.38; O -0.72 0.97 -1.67; O -1.76 -1.49 -1.34; Ti -1.47 -0.28 2.21; Ti -0.04 -0.66 -2.66; Sr 2.68 -1.13 0.45; O -3.02 0.09 1.13; O -1.30 -2.15 2.07; Ti -3.18 -0.79 -0.55; O 1.45 0.10 -3.11; Sr 1.38 1.96 2.52; Sr -1.03 3.35 0.11"}, "hops": [{"top_eV": 6.64, "top_is": "the highest point of a pull or a band, as no saddle converged", "neighbours_at_the_top_Å": "O 1.88, O 1.88, O 1.88, O 2.12, O 2.22, O 2.33, Sr 2.88", "next_site_eV": 2.35, "neighbours_there_Å": "O 1.83, O 1.94, O 2.03, O 2.16, O 2.17, O 2.63", "guest_moves_Å": 4.9, "film's_largest_move_Å": 3.2, "lesser_sites_passed": 2}, {"top_eV": 4.76, "top_is": "the highest point of a pull or a band, as no saddle converged", "neighbours_at_the_top_Å": "O 1.86, O 1.93, O 1.93, O 2.04, O 2.73", "next_site_eV": 1.92, "neighbours_there_Å": "O 1.86, O 1.89, O 1.93, O 2.14, O 2.19", "guest_moves_Å": 1.1, "film's_largest_move_Å": 1.9, "lesser_sites_passed": 1}, {"top_eV": 5.58, "top_is": "the highest point of a pull or a band, as no saddle converged", "neighbours_at_the_top_Å": "O 1.80, O 1.92, O 1.97, O 2.07, O 2.31, O 2.68", "next_site_eV": 3.1, "neighbours_there_Å": "O 1.82, O 1.96, O 2.05, O 2.11, O 2.23, O 2.25", "guest_moves_Å": 0.8, "film's_largest_move_Å": 2.6}, {"top_eV": 7.02, "top_is": "the highest point of a pull or a band, as no saddle converged", "neighbours_at_the_top_Å": "O 1.80, O 1.96, O 1.97, O 2.06, O 2.06, O 2.67", "next_site_eV": 3.29, "neighbours_there_Å": "O 1.82, O 1.92, O 1.97, O 2.04, O 2.08", "guest_moves_Å": 1.7, "film's_largest_move_Å": 2.4, "lesser_sites_passed": 1}, {"top_eV": 5.44, "top_is": "the highest point of a pull or a band, as no saddle converged", "neighbours_at_the_top_Å": "O 1.86, O 1.86, O 2.06, O 2.08, O 2.15, O 2.30", "next_site_eV": 1.23, "neighbours_there_Å": "O 1.84, O 1.91, O 1.93, O 2.01, O 2.13", "guest_moves_Å": 3.6, "film's_largest_move_Å": 3.1, "lesser_sites_passed": 1}, {"top_eV": 6.56, "top_is": "the highest point of a pull or a band, as no saddle converged", "neighbours_at_the_top_Å": "O 1.73, O 1.86, O 1.96, O 2.12", "next_site_eV": 3.4, "neighbours_there_Å": "O 1.88, O 1.91, O 2.05, O 2.07, O 2.12, O 2.43", "guest_moves_Å": 3.6, "film's_largest_move_Å": 4.4, "lesser_sites_passed": 2}], "film's_bonds_changed_at_the_end": {"broken": {"Sr–O": 31, "Ti–O": 10}, "made": {"Sr–O": 34, "Ti–O": 16}}, "lasting_change_in_the_film_eV": 0.98}}, "cell 2": {"search": "285 pulls and 16 bands met 248 sites and 16 converged saddles, in 19,519 force calls, of which the last 2,917 gained little or nothing.", "barrier_eV": {"r²SCAN": 4.04, "r²SCAN+rVV10": 4.05, "PBEsol": 3.6, "HSE06": 3.94, "DD-PBE0": 3.97}, "r²SCAN": {"lowest_site": {"film's_bonds_changed": {"broken": {"Sr–O": 5, "Ti–O": 4}, "made": {"Sr–O": 5, "Ti–O": 2}}, "neighbours_Å": "O 1.96, O 1.98, O 2.00, O 2.01, O 2.13, O 2.15", "guest's_Bader_charge_e": 2.25, "cell's_moment_μB": 2.0, "guest's_Hirshfeld_moment_μB": 1.5, "highest_filled_level": {"over_the_film's_valence_edge_eV": 1.04, "share_on_the_guest": 0.6}, "lowest_empty_level": {"over_the_film's_valence_edge_eV": 2.16, "share_on_the_guest": 0.42}, "film's_strain_energy_eV": 8.9, "atoms_within_3.6_Å_of_the_guest_xyz": "O -0.23 0.93 -1.71; O -1.35 -1.21 0.78; O 1.26 -0.77 1.36; O 0.86 -1.23 -1.34; O -0.79 1.05 1.67; O 1.63 1.40 -0.13; Ti -0.18 -1.04 2.66; Ti -2.61 0.25 1.68; Ti 1.00 -0.18 -2.96; Sr -1.02 3.01 0.22; Ti 1.48 2.39 -1.73; Sr 3.29 -0.40 -0.39; O -3.21 1.20 0.13; Sr 2.00 1.55 2.43"}, "highest_top": {"distance_from_the_lowest_site_Å": 6.3, "film's_bonds_changed_since_then": {"broken": {"Ti–O": 5, "Sr–O": 13}, "made": {"Ti–O": 6, "Sr–O": 11}}, "neighbours_Å": "O 1.90, O 1.93, O 2.00, O 2.02, O 2.12", "guest's_Bader_charge_e": 2.17, "cell's_moment_μB": 2.0, "guest's_Hirshfeld_moment_μB": 1.4, "highest_filled_level": {"over_the_film's_valence_edge_eV": 0.61, "share_on_the_guest": 0.52}, "lowest_empty_level": {"over_the_film's_valence_edge_eV": 1.71, "share_on_the_guest": 0.55}, "film's_strain_energy_eV": 11.4, "atoms_within_3.6_Å_of_the_guest_xyz": "O -1.43 -1.19 -0.37; O 0.61 -0.09 -1.83; O -0.29 0.35 1.95; O -1.41 1.26 -0.70; O 1.63 -1.18 0.69; Ti -1.75 0.00 -2.12; Ti 0.17 -1.59 2.42; Ti -0.25 2.41 1.83; O 2.37 1.94 -0.59; O 1.68 2.13 1.81; Sr 0.38 -2.65 -1.87; O -0.01 3.31 0.33; Sr 0.67 2.53 -2.23"}, "hops": [{"top_eV": 2.39, "top_is": "the highest point of a pull or a band, as no saddle converged", "neighbours_at_the_top_Å": "O 1.85, O 1.88, O 1.98, O 2.31, O 2.34", "next_site_eV": 0.88, "neighbours_there_Å": "O 1.85, O 1.91, O 1.97, O 2.03, O 2.42", "guest_moves_Å": 2.4, "film's_largest_move_Å": 1.3, "lesser_sites_passed": 2}, {"top_eV": 3.53, "neighbours_at_the_top_Å": "O 1.90, O 1.91, O 1.92, O 2.02, O 2.50", "next_site_eV": 1.44, "neighbours_there_Å": "O 1.96, O 1.96, O 2.04, O 2.07, O 2.09, O 2.12", "guest_moves_Å": 4.0, "film's_largest_move_Å": 1.9, "lesser_sites_passed": 3}, {"top_eV": 4.04, "neighbours_at_the_top_Å": "O 1.90, O 1.93, O 2.00, O 2.02, O 2.12", "next_site_eV": 1.39, "neighbours_there_Å": "O 1.89, O 1.89, O 2.04, O 2.12, O 2.25, O 2.53", "guest_moves_Å": 2.9, "film's_largest_move_Å": 2.8, "lesser_sites_passed": 5}, {"top_eV": 3.0, "top_is": "the highest point of a pull or a band, as no saddle converged", "neighbours_at_the_top_Å": "O 1.86, O 1.87, O 1.93, O 2.04, O 2.62", "next_site_eV": 1.79, "neighbours_there_Å": "O 1.84, O 1.88, O 1.88, O 2.04, O 2.25", "guest_moves_Å": 2.3, "film's_largest_move_Å": 0.7}, {"top_eV": 3.77, "top_is": "the highest point of a pull or a band, as no saddle converged", "neighbours_at_the_top_Å": "O 1.85, O 1.86, O 1.96, O 2.01, O 2.46", "next_site_eV": 1.58, "neighbours_there_Å": "O 1.95, O 1.96, O 2.00, O 2.04, O 2.15, O 2.18", "guest_moves_Å": 2.4, "film's_largest_move_Å": 1.5}, {"top_eV": 2.91, "neighbours_at_the_top_Å": "O 1.88, O 1.96, O 1.98, O 2.00, O 2.25", "next_site_eV": 2.47, "neighbours_there_Å": "O 1.87, O 1.89, O 2.01, O 2.05, O 2.09", "guest_moves_Å": 1.1, "film's_largest_move_Å": 1.5}], "film's_bonds_changed_at_the_end": {"broken": {"Sr–O": 43, "Ti–O": 16}, "made": {"Sr–O": 38, "Ti–O": 12}}, "lasting_change_in_the_film_eV": 1.82}}}, "doubts": ["Some of these results are doubtful; see the notes after them."], "notes_on_the_results": {"doubts": ["The highest top in cell 1 is the highest point of a pull or a band, as no saddle converged, so it's rough, and more often too high than too low.", "In cell 1 the guest leaves the film damaged, so a lower way probably exists, which may be a collective one.", "In cell 2 the guest leaves the film damaged, so a lower way probably exists, which may be a collective one."]}, "run_times": ["further relaxations at one charge, in r²SCAN at the searches' cutoff, in our DFT code, 2 runs (106 atoms): 143 to 228 s each on one H100.", "a stretch of the search for hops, in r²SCAN at the searches' cutoff, in our DFT code, 6 runs (106 atoms): 629 to 3,041 s each on one H100.", "searches for saddles and their ends with a learned potential, and not DFT, 4 runs (106 atoms): 910 to 1,190 s each on one shared H100.", "saddles from proposed paths, in r²SCAN at the searches' cutoff, in our DFT code (106 atoms): 273 s on one H100.", "single points in r²SCAN, with the search for lower states, in our DFT code, 8 runs (105 to 106 atoms): 141 to 1,269 s each on 8 vCPUs (AMD EPYC, AMD EPYC 9755).", "single points in r²SCAN, then r²SCAN+rVV10, then PBEsol, with the search for lower states, in our DFT code, 4 runs (106 atoms): 220 to 567 s each on 8 vCPUs (AMD EPYC, AMD EPYC 9755).", "single points in HSE06, then DD-PBE0, with the search for lower states, in our DFT code, 4 runs (106 atoms): 33 to 77 s each on one H100.", "relaxations of the film with the guest taken out, in r²SCAN at the searches' cutoff, in our DFT code, 2 runs (105 atoms): 437 to 778 s each on 4 vCPUs (AMD EPYC, AMD EPYC 9755).", "bands that could complete a lower chain, in r²SCAN at the searches' cutoff, in our DFT code (106 atoms): 129 s on one H100."]}